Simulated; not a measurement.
{"formula": "Zr3N4", "space_group": "I-43d", "property": "the band gap in LAK, TASK, mTASK or HLE17, semilocal stand-ins for a hybrid", "method": {"name": "a meta-GGA made for gaps, starting from the crystal as relaxed in r²SCAN", "program": "VASP 6.6.1", "settings": {"functional": "LAK"}, "run_in": "LAK", "in_general": "Each meta-GGA is self-consistent on the ground state's structure and magnetic order, without spin–orbit coupling. Against measured gaps, our mean signed errors for s–p semiconductors and for insulators over 4.5 eV were: TASK +0.1 and −0.5 eV, mTASK +0.4 and +0.5, LAK −0.2 and −2.4, HLE17 −0.3 and −1.7, and r²SCAN −0.6 and −2.5. All were low for oxides with empty d shells, and TASK averaged −0.7 in oxides and fluorides. VASP gives the levels, and our own scripts find the band edges. Any check in GPAW calls Libxc through a wrapper of our own for LAK and HLE17, and makes some of its PAW files afresh."}, "values": {"band_gap_in_LAK_in_eV": 1.18, "excess_of_the_least_direct_gap_over_the_band_gap_in_LAK_in_eV": 0}, "structure": {"cell": {"a": 6.776}, "sites": [["Zr", "12a", 0.375, 0, 0.25], ["N", "16c", 0.0647, 0.0647, 0.0647]], "relaxed_in": "r²SCAN", "starting_structure": "a measured one from the Crystallography Open Database"}, "notes_on_the_results": {"notes": ["Band gap in LAK, by VASP, on the structure that r²SCAN gave: 1.18 eV, direct, at Γ.", "Band gap in r²SCAN itself, by our DFT code in the ground state: 1.01 eV, direct, at Γ."]}, "run_times": {"this_calculation": ["VASP, LAK ground state and band-edge search (14 atoms, 4×4×4 k-mesh): 84 s on 16 vCPUs (AMD EPYC)."]}}